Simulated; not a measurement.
{"formula": "Ca2NiTeO6", "space_group": "P2_1/c", "property": "infrared spectrum", "method": {"name": "r²SCAN+U (U = 2.4 eV on Ni), from the harmonic vibrations at Γ and the Born charges, with those charges from Berry phases, and with the electronic permittivity in HSE06", "program": "dft", "known_error": "In our tests of r²SCAN on 200 measured infrared and Raman lines of 41 crystals, half of the frequencies were within 1.6% and nine in ten within 7%, soft ones worst, but no intensity was compared with a measurement; none of those tests was on a magnet."}, "notes": ["In our tests HSE06's electronic permittivity was 5% below the measured one in MnO, and 7 to 25% below PBEsol+U's in four oxides.", "By symmetry, the optical modes are 12Ag + 12Bg, seen in Raman spectra alone; and 17Au + 16Bu, seen in infrared spectra alone.", "Only a few kinds of bond are examined in naming a mode's motion, so it may also stretch others.", "The magnetic order has less symmetry than the atoms, and the modes are averaged over its domains, so any splitting that it causes is left out.", "The lines are at their harmonic, transverse frequencies. Stability away from Γ wasn't calculated. Intensities are areas, averaged over directions and for a mole of the formula as it's written. A relative one has the largest as 100, and is null where symmetry forbids the line. Brackets give the direction of the field that is absorbed. Only the main shares of the kinetic energy are given.", "The values leave out spin–orbit coupling.", "The remaining notes are on the crystal's structure and ground state.", "In our tests on oxides of divalent Mn or Ni, the gap in r²SCAN with a U was mostly too narrow, by up to 1.8 eV.", "r²SCAN+U can choose the wrong magnetic order, or give one to a crystal that really has none."], "values": {"infrared_active_lines": 33, "strongest_line_cm-1": 423, "its_intensity_km_per_mol": 1050, "total_intensity_km_per_mol": 6642, "highest_polar_longitudinal_frequency_cm-1": 744, "lines": [{"frequency_cm-1": 107, "symmetry": "Au (∥ b)", "relative_intensity": 0, "raman_active": false, "kinetic_energy": "Te 45%, O 27%, Ca 25%"}, {"frequency_cm-1": 128, "symmetry": "Bu (⊥ b)", "relative_intensity": 5, "raman_active": false, "kinetic_energy": "Te 53%, O 28%, Ca 15%"}, {"frequency_cm-1": 157, "symmetry": "Au (∥ b)", "relative_intensity": 2, "raman_active": false, "kinetic_energy": "Ca 48%, Ni 39%"}, {"frequency_cm-1": 162, "symmetry": "Ag", "relative_intensity": null, "raman_active": true, "kinetic_energy": "O 76%, Ca 24%"}, {"frequency_cm-1": 163, "symmetry": "Bu (⊥ b)", "relative_intensity": 0, "raman_active": false, "kinetic_energy": "Ni 66%, Ca 26%"}, {"frequency_cm-1": 167, "symmetry": "Bg", "relative_intensity": null, "raman_active": true, "kinetic_energy": "Ca 51%, O 49%"}, {"frequency_cm-1": 173, "symmetry": "Ag", "relative_intensity": null, "raman_active": true, "kinetic_energy": "Ca 76%, O 24%"}, {"frequency_cm-1": 176, "symmetry": "Au (∥ b)", "relative_intensity": 0, "raman_active": false, "kinetic_energy": "Ca 35%, Ni 30%, Te 29%"}, {"frequency_cm-1": 179, "symmetry": "Au (∥ b)", "relative_intensity": 2, "raman_active": false, "kinetic_energy": "Ni 40%, Te 28%, Ca 25%"}, {"frequency_cm-1": 190, "symmetry": "Ag", "relative_intensity": null, "raman_active": true, "kinetic_energy": "Ca 79%, O 21%"}, {"frequency_cm-1": 192, "symmetry": "Bu (⊥ b)", "relative_intensity": 32, "raman_active": false, "kinetic_energy": "Ca 63%, O 19%"}, {"frequency_cm-1": 201, "symmetry": "Bg", "relative_intensity": null, "raman_active": true, "kinetic_energy": "O 58%, Ca 42%"}, {"frequency_cm-1": 206, "symmetry": "Au (∥ b)", "relative_intensity": 6, "raman_active": false, "kinetic_energy": "Ni 52%, O 24%, Te 23%"}, {"frequency_cm-1": 211, "symmetry": "Bu (⊥ b)", "relative_intensity": 16, "raman_active": false, "kinetic_energy": "Ca 61%, Ni 18%"}, {"frequency_cm-1": 220, "symmetry": "Bg", "relative_intensity": null, "raman_active": true, "kinetic_energy": "O 84%, Ca 16%"}, {"frequency_cm-1": 221, "symmetry": "Au (∥ b)", "relative_intensity": 1, "raman_active": false, "kinetic_energy": "Ca 48%, Ni 44%"}, {"frequency_cm-1": 221, "symmetry": "Bg", "relative_intensity": null, "raman_active": true, "kinetic_energy": "Ca 70%, O 30%"}, {"frequency_cm-1": 230, "symmetry": "Bu (⊥ b)", "relative_intensity": 36, "raman_active": false, "kinetic_energy": "Ni 60%, O 26%"}, {"frequency_cm-1": 236, "symmetry": "Bu (⊥ b)", "relative_intensity": 24, "raman_active": false, "kinetic_energy": "Ni 74%, O 15%"}, {"frequency_cm-1": 241, "symmetry": "Au (∥ b)", "relative_intensity": 12, "raman_active": false, "kinetic_energy": "O 40%, Ni 38%"}, {"frequency_cm-1": 257, "symmetry": "Ag", "relative_intensity": null, "raman_active": true, "kinetic_energy": "O 64%, Ca 36%"}, {"frequency_cm-1": 258, "symmetry": "Bg", "relative_intensity": null, "raman_active": true, "kinetic_energy": "Ca 80%, O 20%"}, {"frequency_cm-1": 259, "symmetry": "Au (∥ b)", "relative_intensity": 28, "raman_active": false, "kinetic_energy": "O 44%, Ca 29%"}, {"frequency_cm-1": 264, "symmetry": "Ag", "relative_intensity": null, "raman_active": true, "kinetic_energy": "Ca 62%, O 38%"}, {"frequency_cm-1": 272, "symmetry": "Bu (⊥ b)", "relative_intensity": 4, "raman_active": false, "kinetic_energy": "Ca 42%, O 26%, Ni 21%"}, {"frequency_cm-1": 293, "symmetry": "Au (∥ b)", "relative_intensity": 2, "raman_active": false, "kinetic_energy": "O 70%, Ca 18%"}, {"frequency_cm-1": 308, "symmetry": "Bu (⊥ b)", "relative_intensity": 1, "raman_active": false, "kinetic_energy": "O 69%, Te 19%"}, {"frequency_cm-1": 314, "symmetry": "Ag", "relative_intensity": null, "raman_active": true, "kinetic_energy": "O 83%, Ca 17%"}, {"frequency_cm-1": 320, "symmetry": "Bg", "relative_intensity": null, "raman_active": true, "kinetic_energy": "O 68%, Ca 32%"}, {"frequency_cm-1": 323, "symmetry": "Au (∥ b)", "relative_intensity": 0, "raman_active": false, "kinetic_energy": "O 61%, Ca 24%"}, {"frequency_cm-1": 339, "symmetry": "Bu (⊥ b)", "relative_intensity": 0, "raman_active": false, "kinetic_energy": "O 62%, Te 18%, Ca 18%"}, {"frequency_cm-1": 371, "symmetry": "Au (∥ b)", "relative_intensity": 38, "raman_active": false, "kinetic_energy": "O 67%, Te 25%"}, {"frequency_cm-1": 374, "symmetry": "Bu (⊥ b)", "relative_intensity": 10, "raman_active": false, "kinetic_energy": "O 73%, Te 18%"}, {"frequency_cm-1": 386, "symmetry": "Au (∥ b)", "relative_intensity": 35, "raman_active": false, "kinetic_energy": "O 82%"}, {"frequency_cm-1": 388, "symmetry": "Ag", "relative_intensity": null, "raman_active": true, "kinetic_energy": "O 96%"}, {"frequency_cm-1": 410, "symmetry": "Bu (⊥ b)", "relative_intensity": 64, "raman_active": false, "kinetic_energy": "O 80%, Te 16%"}, {"frequency_cm-1": 419, "symmetry": "Bg", "relative_intensity": null, "raman_active": true, "kinetic_energy": "O 96%"}, {"frequency_cm-1": 423, "symmetry": "Bu (⊥ b)", "relative_intensity": 100, "raman_active": false, "kinetic_energy": "O 75%, Te 19%"}, {"frequency_cm-1": 447, "symmetry": "Bu (⊥ b)", "relative_intensity": 3, "raman_active": false, "kinetic_energy": "O 79%"}, {"frequency_cm-1": 454, "symmetry": "Au (∥ b)", "relative_intensity": 4, "raman_active": false, "kinetic_energy": "O 77%, Te 16%"}, {"frequency_cm-1": 455, "symmetry": "Bg", "relative_intensity": null, "raman_active": true, "kinetic_energy": "O 98%"}, {"frequency_cm-1": 459, "symmetry": "Ag", "relative_intensity": null, "raman_active": true, "kinetic_energy": "O 100%"}, {"frequency_cm-1": 466, "symmetry": "Ag", "relative_intensity": null, "raman_active": true, "kinetic_energy": "O 100%"}, {"frequency_cm-1": 484, "symmetry": "Bg", "relative_intensity": null, "raman_active": true, "kinetic_energy": "O 99%"}, {"frequency_cm-1": 500, "symmetry": "Au (∥ b)", "relative_intensity": 9, "raman_active": false, "kinetic_energy": "O 85%"}, {"frequency_cm-1": 573, "symmetry": "Ag", "relative_intensity": null, "raman_active": true, "kinetic_energy": "O 100%", "motion": "stretches Te–O"}, {"frequency_cm-1": 579, "symmetry": "Bg", "relative_intensity": null, "raman_active": true, "kinetic_energy": "O 100%", "motion": "stretches Te–O"}, {"frequency_cm-1": 579, "symmetry": "Ag", "relative_intensity": null, "raman_active": true, "kinetic_energy": "O 100%", "motion": "stretches Te–O"}, {"frequency_cm-1": 629, "symmetry": "Bu (⊥ b)", "relative_intensity": 3, "raman_active": false, "kinetic_energy": "O 90%", "motion": "stretches Te–O"}, {"frequency_cm-1": 629, "symmetry": "Au (∥ b)", "relative_intensity": 74, "raman_active": false, "kinetic_energy": "O 91%", "motion": "stretches Te–O"}, {"frequency_cm-1": 645, "symmetry": "Au (∥ b)", "relative_intensity": 0, "raman_active": false, "kinetic_energy": "O 91%", "motion": "stretches Te–O"}, {"frequency_cm-1": 647, "symmetry": "Bu (⊥ b)", "relative_intensity": 59, "raman_active": false, "kinetic_energy": "O 92%", "motion": "stretches Te–O"}, {"frequency_cm-1": 648, "symmetry": "Bu (⊥ b)", "relative_intensity": 60, "raman_active": false, "kinetic_energy": "O 92%", "motion": "stretches Te–O"}, {"frequency_cm-1": 650, "symmetry": "Au (∥ b)", "relative_intensity": 0, "raman_active": false, "kinetic_energy": "O 87%", "motion": "stretches Te–O"}, {"frequency_cm-1": 702, "symmetry": "Bg", "relative_intensity": null, "raman_active": true, "kinetic_energy": "O 98%", "motion": "stretches Te–O"}, {"frequency_cm-1": 706, "symmetry": "Bg", "relative_intensity": null, "raman_active": true, "kinetic_energy": "O 99%", "motion": "stretches Te–O"}, {"frequency_cm-1": 716, "symmetry": "Ag", "relative_intensity": null, "raman_active": true, "kinetic_energy": "O 100%", "motion": "stretches Te–O"}]}, "structure": {"cell": {"a": 5.419, "b": 5.567, "c": 9.386, "beta": 124.83}, "sites": [["Ca", "4e", 0.2349, 0.0532, 0.7483], ["Ni", "2a", 0, 0, 0], ["Te", "2d", 0.5, 0, 0.5], ["O", "4e", 0.1667, 0.1936, 0.4546], ["O", "4e", 0.2595, 0.7154, 0.4491], ["O", "4e", 0.353, 0.0306, 0.2595]], "relaxed_in": "r²SCAN+U (U = 2.4 eV on Ni)", "starting_structure": "a calculated one from the Alexandria database"}, "ground_state": {"method": "r²SCAN+U", "program": "dft", "energy_above_hull_meV_per_atom": 0, "magnetic_order": "antiferromagnetic"}, "notes_on_the_results": {"notes": ["The Born charges, as means over directions and each element's atoms, are 2.45 for Ca, 2.34 for Ni, 5.05 for Te and −2.05 for O. A line's dipole needn't follow from the mean Born charges, since their principal values run from −2.84 to −1.56 for O."]}, "run_times": {"this_property": ["r²SCAN+U finite-difference Γ-point phonons with their ground state (40 atoms, 24 k-points, spin-polarised): 82 min on 16 vCPUs (Intel Xeon).", "r²SCAN+U single point with Berry-phase polarisation, 61 runs (40 atoms, 3×3×3 k-mesh, spin-polarised): 14 s to 2.2 min each on 16 vCPUs, summing to 53 min.", "HSE06 single point (40 atoms, 8 k-points, spin-polarised): 2.2 min on 16 vCPUs (Intel Xeon).", "HSE06 DFPT permittivity and Born charges with their ground state (40 atoms, 8 k-points, further k-points of its own for the field's response, spin-polarised): 25 min on 32 vCPUs (Intel Xeon).", "Together these used 50 vCPU-hours."]}}